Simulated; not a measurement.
{"formula": "RuCuZn4", "space_group": "Cmmm", "property": "relaxed structure and formation energy", "method": {"name": "r²SCAN", "program": "dft", "known_error": "On alloys and other crystals with few anions or none in our tests, it missed measured formation enthalpies by 0.05 eV per atom and volumes by 1.5% on average. Its competing phases and elements may have used any of our builds. Put on one zero, their energies agreed within 0.13 meV per atom in nine of ten, but about one magnetic run in fifty ended in another state."}, "notes": ["A learned potential took the relaxation's first steps, and DFT finished it. No distortion of lower symmetry was looked for, except any that an order of spins or orbitals brings, so the crystal may be unstable against one.", "The hull is built from a list of measured and predicted phases of these elements, in the same method. Most of those were relaxed by a learned potential and then loosely by DFT, which in a few left the potential's cell as it was.", "In our tests the cohesive energies of 22 transition metals missed by 0.4 eV per atom on average, and a compound carries its elements' errors in proportion.", "The states at the Fermi level are averaged over about 0.1 eV.", "A label such as Zn1 counts that element's sites, in the structure's order.", "The formation energy is relative to hcp Ru, fcc Cu and hcp Zn.", "Our list of phases has no other structure of this formula, so none was compared."], "values": {"formation_energy_eV_per_atom": -0.047, "energy_above_hull_meV_per_atom": 106, "cohesive_energy_eV_per_atom": 2.73, "band_gap_eV": 0.0, "states_at_fermi_level_per_eV_per_atom": 0.35, "unenhanced_sommerfeld_coefficient_mJ_per_K2_per_mol_of_atoms": 0.82, "density_g_per_cm3": 7.3, "volume_Å3_per_atom": 16.15, "magnetic_order": "none", "dimensions_of_bonding": 3, "is_polar": false, "nearest_neighbours_Å": {"Ru–Zn": 2.49, "Cu–Zn": 2.5}, "neighbours": {"Ru": "8 Zn (4 at 2.49 and 4 at 2.53 Å) and 2 Cu at 2.69 Å", "Cu": "8 Zn (4 at 2.50 and 4 at 2.53 Å) and 2 Ru at 2.69 Å", "Zn1": "2 Ru at 2.53 Å, 2 Cu at 2.53 Å and 6 Zn (2 at 2.69 and 4 at 3.00 Å)", "Zn2": "2 Ru at 2.49 Å, 2 Cu at 2.50 Å and 6 Zn (1 at 2.68, 1 at 2.71 and 4 at 3.00 Å)"}, "lowest_mixture_of_other_formulas": [{"formula": "RuZn3", "space_group": "I4/mmm", "share_of_atoms": 0.667, "formation_energy_eV_per_atom": -0.175, "structure_is_from": "the Materials Project"}, {"formula": "Cu5Zn8", "space_group": "I-43m", "share_of_atoms": 0.228, "formation_energy_eV_per_atom": -0.126, "structure_is_from": "the Materials Project"}, {"formula": "Cu3Zn", "space_group": "Pm-3m", "share_of_atoms": 0.105, "formation_energy_eV_per_atom": -0.076, "structure_is_by_analogy": true}], "energy_above_that_mixture_meV_per_atom": 106}, "structure": {"cell": {"a": 5.39, "b": 8.547, "c": 4.207}, "sites": [["Ru", "2a", 0, 0, 0], ["Cu", "2b", 0.5, 0, 0], ["Zn", "4e", 0.25, 0.25, 0], ["Zn", "4h", 0.2485, 0, 0.5]], "relaxed_in": "r²SCAN", "before_relaxation": {"source": "a calculated one from the Alexandria database", "space_group": "Cmmm", "cell": {"a": 5.454, "b": 8.67, "c": 4.287}, "sites": [["Ru", "2a", 0, 0, 0], ["Cu", "2b", 0.5, 0, 0], ["Zn", "4e", 0.25, 0.25, 0], ["Zn", "4h", 0.2471, 0, 0.5]]}}, "notes_on_the_results": {"notes": ["No lower state came from starting with parallel or opposed spins."]}, "run_times": {"relaxation_and_ground_state": ["The learned potential PET-MAD, first guess at the structure, which DFT may not use (6 atoms): 16 s on 4 vCPUs (AMD EPYC).", "r²SCAN single point, 11 runs: from 12 s (6 atoms, 336 k-points, light settings) to 51 s (12 atoms, 180 k-points, spin-polarised, light settings) on 4 vCPUs (Intel Xeon), summing to 4.7 min.", "r²SCAN single point, 2 runs (12 atoms, spin-polarised, light settings): 12 s (192 k-points) and 14 s (168 k-points) on 16 vCPUs (Intel Xeon).", "r²SCAN relaxation (6 atoms, 420 k-points, 4 steps): 20 s on 4 vCPUs (Intel Xeon).", "r²SCAN relaxation (6 atoms, 864 k-points, 4 steps): 16 s on 16 vCPUs (Intel Xeon).", "r²SCAN single point with band energies (6 atoms, 504 k-points, bands at 347 k-points): 10 s on 16 vCPUs (Intel Xeon).", "Together these used 35 vCPU-minutes."]}}